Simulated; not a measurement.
{"formula": "Nb6MnGa2", "space_group": "P-62m", "property": "relaxed structure and formation energy", "method": {"name": "r²SCAN", "program": "dft", "known_error": "On magnetic metals in our tests, it missed measured formation enthalpies by 0.08 eV per atom and volumes by 2% on average. Its competing phases and elements may have used any of our builds. Put on one zero, their energies agreed within 0.13 meV per atom in nine of ten, but about one magnetic run in fifty ended in another state."}, "notes": ["A learned potential took the relaxation's first steps, and DFT finished it. No distortion of lower symmetry was looked for, except any that an order of spins or orbitals brings, so the crystal may be unstable against one.", "The hull is built from a list of measured and predicted phases of these elements, in the same method. Most of those were relaxed by a learned potential and then loosely by DFT, which in a few left the potential's cell as it was.", "In our tests the cohesive energies of 22 transition metals missed by 0.4 eV per atom on average, and a compound carries its elements' errors in proportion.", "The states at the Fermi level are averaged over about 0.1 eV.", "A label such as Nb1 counts that element's sites, in the structure's order.", "The formation energy is relative to bcc Nb, antiferromagnetic δ-Mn (lower in r²SCAN than its usual form) and α-Ga.", "Our list of phases has no other structure of this formula, so none was compared.", "r²SCAN can give a metal moments that are too large, or that the real one lacks, and can choose the wrong order."], "values": {"formation_energy_eV_per_atom": -0.188, "energy_above_hull_meV_per_atom": 68, "cohesive_energy_eV_per_atom": 5.47, "band_gap_eV": 0.0, "states_at_fermi_level_per_eV_per_atom": 0.73, "unenhanced_sommerfeld_coefficient_mJ_per_K2_per_mol_of_atoms": 1.73, "density_g_per_cm3": 8.28, "volume_Å3_per_atom": 16.76, "magnetic_order": "ferromagnetic", "kind_of_order_is_decided_in_this_method": true, "net_moment_μB_per_formula_unit": 0.59, "dimensions_of_bonding": 3, "is_polar": false, "nearest_neighbours_Å": {"Nb–Mn": 2.49, "Nb–Ga": 2.74}, "neighbours": {"Nb1": "4 Ga at 2.74 Å, 8 Nb (2 at 2.92, 4 at 3.10 and 2 at 3.33 Å) and 1 Mn at 2.99 Å", "Nb2": "2 Mn at 2.49 Å (84° apart), 2 Ga at 2.74 Å and 10 Nb at 2.92 to 3.33 Å", "Mn": "9 Nb (6 at 2.49 and 3 at 2.99 Å)", "Ga": "9 Nb at 2.74 Å"}, "shortest_distances_of_other_pairs_Å": {"Mn–Mn": 3.33, "Ga–Ga": 3.33}, "lowest_mixture_of_other_formulas": [{"formula": "Nb3Ga2", "space_group": "P4/mbm", "share_of_atoms": 0.556, "formation_energy_eV_per_atom": -0.449, "structure_is_from": "the Materials Project"}, {"formula": "Nb", "share_of_atoms": 0.278}, {"formula": "NbMn2", "space_group": "Ama2", "share_of_atoms": 0.167, "formation_energy_eV_per_atom": -0.037}], "energy_above_that_mixture_meV_per_atom": 68}, "structure": {"cell": {"a": 7.235, "c": 3.327}, "sites": [["Nb", "3f", 0.4134, 0, 0], ["Nb", "3g", 0.7444, 0, 0.5], ["Mn", "1a", 0, 0, 0], ["Ga", "2d", "1/3", "2/3", 0.5]], "relaxed_in": "r²SCAN", "before_relaxation": {"source": "a calculated one from the Alexandria database", "space_group": "P-62m", "cell": {"a": 7.296, "c": 3.314}, "sites": [["Nb", "3f", 0.4112, 0, 0], ["Nb", "3g", 0.7442, 0, 0.5], ["Mn", "1a", 0, 0, 0], ["Ga", "2d", "1/3", "2/3", 0.5]]}}, "run_times": {"relaxation_and_ground_state": ["The learned potential PET-OMat, first guess at the structure, which DFT may not use (9 atoms): 7 s on 4 vCPUs (Intel Xeon).", "r²SCAN single point, 8 runs (9 atoms): from 11 s (576 k-points, light settings) to 58 s (720 k-points, spin-polarised) on 4 vCPUs (AMD EPYC), summing to 3.8 min.", "r²SCAN single point, 5 runs (18 atoms, spin-polarised): from 19 s (162 k-points, light settings) to 52 s (360 k-points) on 16 vCPUs (AMD EPYC), summing to 2.9 min.", "r²SCAN relaxation (9 atoms, 275 k-points, 7 steps): 27 s on 4 vCPUs (AMD EPYC).", "r²SCAN relaxation, 5 runs: from 10 s (9 atoms, 735 k-points, 4 steps) to 51 s (18 atoms, 165 k-points, spin-polarised, 6 steps) on 16 vCPUs (AMD EPYC), summing to 1.9 min.", "r²SCAN single point, 4 runs (spin-polarised, light settings): from 1.7 min (36 atoms, 108 k-points) to 8.5 min (36 atoms, 144 k-points) on 16 vCPUs (AMD EPYC), summing to 15 min.", "r²SCAN single point, 2 runs (9 atoms, spin-polarised, light settings): 59 s (324 k-points) and 69 s (432 k-points) on 4 vCPUs (AMD EPYC).", "r²SCAN relaxation, 2 runs (18 atoms, 135 k-points, spin-polarised, 6 steps): 4.1 to 4.3 min each on 16 vCPUs (AMD EPYC).", "r²SCAN single point with band energies (9 atoms, 735 k-points, bands at 144 k-points, spin-polarised): 30 s on 16 vCPUs (AMD EPYC).", "Together these used 8.0 vCPU-hours."]}}